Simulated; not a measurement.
{"material": "amorphous SiO₂/largely crystalline HfO₂ with an oxide layer of 50% Ga and 50% Sc", "family": "dipole layers between amorphous silica and largely crystalline hafnia", "design": {"dopant": "Ga", "codopant": "Sc", "share": 50}, "added_cations_1e14_per_cm2": {"Ga": 3.63, "Sc": 3.63}, "method": "Learned potentials made this structure. NEP89 quenched the two films, and PET-MAD relaxed them, and then, with every mass set to 25 u, melted the middle of the stack at 5000 K, held it at 3200 K for 4.5 ps, cooled it to 1400 K in 9 ps and then to 100 K, and relaxed it. r²SCAN at 500 eV (PAW, Γ point, dipole correction) then relaxed it for up to 12 steps, towards 0.12 eV/Å. Atoms tagged 0 stayed where the potentials put them, and those tagged 2 moved as one body. The undoped stacks' and crystalline oxides' values were calculated beforehand in the DFT code, with the same PAW files. A threshold shift is the vacuum step of a blank, which is the same stack with a layer of HfO₂, less this stack's.", "check_against_measurements": "This method missed its check: for six elements, differences between mean shifts were 0.32 V off, where 0.25 was allowed and predicting no change gives 0.44. That supports a large change's direction, and not its size. The other quantities are unchecked. No measured shift was compared for Ga. Measured with Sc alone, in other stacks: −0.05 V for a whole film of its oxide, with fixed charge taken out (Adachi et al., ECS Transactions 11(4), 157, 2007).", "limits": "There is no silicon channel, gate metal or fixed charge, and the layer was put at the interface by hand. The potentials have no explicit long-range electrostatics. PET-MAD's energies favour large dipoles more than r²SCAN's do, so it probably exaggerates differences between layers. The slab's free faces can set its gap. The melt's height is fixed by an assumed volume for each oxide, which the added thickness mostly repeats.", "note": "This is one small glass. Its step scatters from glass to glass by 0.6 to 1.2 V, depending on the layer, so only the mean of many is a prediction. A state's shares are as the DFT code divides it among the atoms, and another division would give other shares.", "zero_of_the_shifts": "The blank only adds HfO₂ to HfO₂, which should shift nothing, yet its vacuum step lies 0.26 ± 0.05 V from that of the stack with no layer, for an unknown cause. So the zero of these shifts is unsure by about that much, and those from the blank were mostly more negative than the measured ones. This layer's mean shift is negative from the blank and positive from the stack with no layer, so the calculation doesn't show which way it moves a threshold.", "threshold_shift_of_all_cells_V": {"mean": -0.052, "standard_error": 0.061, "cells": 126, "mean_from_the_stack_with_no_layer": 0.207}, "r2SCAN": {"vacuum_step_hafnia_less_silica_eV": -2.711, "slab_gap_eV": 3.784, "highest_filled_state_shares": {"O": 0.96, "Si": 0.03, "Hf": 0.0, "Ga": 0.0, "Sc": 0.01}, "lowest_empty_state_shares": {"O": 0.4, "Si": 0.0, "Hf": 0.6, "Ga": 0.0, "Sc": 0.0}, "threshold_shift_V": 1.031, "largest_force_left_eV_per_angstrom": 0.086, "dopants": {"Ga": {"effective_coordination_number": 4.17, "oxygen_bond_angstrom": 1.865, "share_of_its_oxygens_on_Si": 0.41, "share_of_its_oxygens_on_Hf": 0.53}, "Sc": {"effective_coordination_number": 4.49, "oxygen_bond_angstrom": 2.059, "share_of_its_oxygens_on_Si": 0.47, "share_of_its_oxygens_on_Hf": 0.47}}, "Si_O_Si_bridges": 40, "oxygens_on_one_Si": 16, "O_O_bonds": 0}, "structure_from_the_learned_potentials": {"cell_angstrom": [10.5, 10.5, 29.0], "elements": "O O Si O O Si O Si Si O O O Si O O O O O O O O O O Si O O O O O Si Si O Si Si O O O O Si O O O O Si Si O Si Si Si O O Si Si O Si O O O Si O O O Si O Si O O Si O O O Si O O Hf O O O Hf O Hf O O O O O O Hf O O Hf O O O O O Hf O Hf O Hf O Hf O Hf Hf O Hf Hf Hf O Hf O O Hf O O Hf O Hf O Hf O O O O O O O O Hf Hf O Hf O O O O Hf O Hf O O O O Ga Ga O Ga O Sc O O O O Sc O O O O Sc Ga Sc O", "tags": "10111001000001111011110001100110010111100010001010000010110100100001101012122121121112211211112112221122221222212121212211221221111211122221121211111111111111111111", "positions_angstrom": [[5.385, 6.084, 12.061], [4.267, 9.809, 8.903], [1.536, 0.779, 11.596], [1.782, 1.898, 12.739], [0.134, 1.056, 10.846], [1.011, 0.326, 6.856], [6.202, 9.382, 6.983], [10.302, 8.133, 15.348], [4.406, 6.244, 7.325], [1.91, 1.123, 5.754], [3.037, 5.492, 7.715], [6.726, 3.792, 5.295], [10.164, 8.204, 6.743], [1.035, 6.286, 10.118], [8.472, 10.239, 10.606], [1.733, 9.851, 12.372], [8.566, 2.248, 11.856], [7.624, 4.59, 7.713], [2.461, 8.653, 10.304], [1.159, 8.885, 14.776], [5.86, 9.56, 14.739], [2.644, 0.781, 10.408], [8.337, 10.475, 7.973], [10.288, 6.881, 9.285], [7.386, 8.302, 9.022], [1.744, 3.87, 9.399], [7.282, 8.317, 11.801], [5.408, 3.419, 7.577], [9.9, 5.67, 8.279], [2.82, 8.696, 11.918], [6.193, 4.679, 11.741], [10.489, 1.35, 7.561], [3.357, 1.663, 6.281], [1.133, 4.738, 10.62], [8.288, 2.269, 6.642], [10.124, 4.24, 11.01], [6.032, 1.67, 14.869], [3.827, 0.633, 13.833], [8.116, 8.617, 10.481], [9.252, 4.658, 5.791], [2.946, 2.609, 7.562], [0.332, 9.541, 6.13], [4.382, 8.968, 12.156], [2.288, 4.052, 7.891], [7.985, 3.82, 6.323], [8.599, 2.178, 9.277], [9.098, 3.77, 12.182], [4.647, 9.438, 7.362], [2.767, 9.997, 9.423], [0.233, 6.815, 6.108], [1.908, 10.267, 8.08], [6.268, 4.406, 8.566], [8.918, 1.454, 7.88], [4.84, 5.424, 5.959], [2.552, 1.631, 14.136], [10.433, 8.205, 8.357], [2.16, 4.642, 11.836], [6.272, 4.118, 10.182], [7.622, 9.087, 7.637], [9.306, 7.486, 10.447], [4.16, 0.255, 6.509], [5.475, 5.844, 8.533], [9.035, 1.266, 10.652], [4.175, 7.852, 7.115], [10.364, 5.351, 6.747], [8.543, 8.26, 6.584], [1.026, 4.237, 6.89], [5.014, 0.428, 14.931], [5.195, 3.756, 12.709], [4.233, 2.712, 5.365], [3.238, 3.024, 14.666], [5.255, 3.833, 5.98], [0.774, 4.269, 16.361], [6.636, 0.774, 23.644], [6.804, 2.668, 19.546], [6.639, 4.274, 23.654], [1.385, 0.772, 23.645], [3.32, 9.656, 18.216], [2.68, 9.515, 23.276], [5.92, 9.031, 17.734], [6.857, 9.547, 19.491], [9.406, 2.522, 21.885], [7.963, 7.014, 17.185], [7.946, 4.314, 18.93], [0.89, 10.373, 17.95], [9.077, 7.774, 23.697], [6.684, 6.021, 21.693], [6.637, 6.057, 19.558], [5.622, 4.324, 20.117], [6.681, 9.524, 21.687], [1.497, 6.144, 19.513], [7.935, 7.72, 19.814], [0.076, 6.65, 14.713], [0.3, 7.94, 19.948], [6.685, 2.531, 21.691], [5.151, 4.425, 15.786], [2.114, 9.905, 16.386], [1.433, 6.018, 21.693], [2.683, 2.518, 23.279], [6.637, 7.775, 23.646], [9.681, 4.195, 17.734], [3.212, 8.092, 16.194], [7.932, 9.521, 23.271], [4.153, 9.517, 21.885], [0.019, 0.772, 22.171], [7.933, 2.52, 23.275], [5.411, 7.753, 19.983], [7.933, 6.021, 23.278], [2.681, 6.016, 23.28], [0.018, 7.771, 22.172], [3.826, 7.768, 23.703], [1.838, 9.628, 19.658], [3.831, 4.267, 23.705], [5.732, 2.343, 17.985], [5.267, 7.769, 22.175], [8.524, 9.618, 17.991], [4.155, 6.019, 21.892], [7.132, 8.588, 16.056], [1.384, 7.768, 23.648], [0.022, 4.272, 22.175], [6.468, 7.061, 14.967], [4.184, 1.156, 18.317], [9.077, 0.769, 23.696], [9.404, 9.522, 21.88], [2.798, 2.679, 18.041], [3.825, 0.763, 23.698], [1.435, 2.528, 21.692], [4.113, 0.455, 16.334], [0.232, 0.656, 20.122], [5.468, 0.635, 19.953], [4.107, 7.638, 18.094], [5.272, 4.271, 22.179], [0.248, 8.158, 16.914], [1.398, 2.34, 19.496], [10.181, 2.315, 18.222], [4.158, 2.521, 21.892], [1.431, 9.519, 21.689], [9.081, 4.269, 23.699], [5.267, 0.769, 22.173], [8.601, 4.564, 16.093], [9.394, 7.778, 18.385], [1.388, 4.271, 23.653], [7.968, 0.956, 19.536], [9.405, 6.021, 21.889], [2.806, 5.823, 18.006], [10.156, 4.868, 14.98], [2.252, 7.308, 14.704], [10.307, 5.956, 18.398], [9.57, 0.58, 18.602], [8.889, 8.834, 15.119], [6.718, 5.525, 16.223], [2.609, 7.325, 12.842], [2.808, 0.921, 19.927], [2.776, 7.748, 19.666], [2.836, 5.601, 14.814], [2.891, 4.358, 16.42], [1.651, 1.006, 15.312], [0.765, 4.216, 19.938], [9.881, 3.848, 13.571], [7.732, 4.69, 12.266], [3.529, 5.301, 12.902], [5.154, 3.177, 14.478], [5.85, 7.98, 12.956], [5.564, 6.187, 17.865]]}, "structure_after_r2SCAN": {"cell_angstrom": [10.5, 10.5, 29.0], "elements": "O O Si O O Si O Si Si O O O Si O O O O O O O O O O Si O O O O O Si Si O Si Si O O O O Si O O O O Si Si O Si Si Si O O Si Si O Si O O O Si O O O Si O Si O O Si O O O Si O O Hf O O O Hf O Hf O O O O O O Hf O O Hf O O O O O Hf O Hf O Hf O Hf O Hf Hf O Hf Hf Hf O Hf O O Hf O O Hf O Hf O Hf O O O O O O O O Hf Hf O Hf O O O O Hf O Hf O O O O Ga Ga O Ga O Sc O O O O Sc O O O O Sc Ga Sc O", "tags": "10111001000001111011110001100110010111100010001010000010110100100001101012122121121112211211112112221122221222212121212211221221111211122221121211111111111111111111", "positions_angstrom": [[5.312, 6.023, 12.0], [4.267, 9.809, 8.903], [1.446, 0.701, 11.527], [1.628, 1.811, 12.685], [0.076, 0.999, 10.75], [1.011, 0.326, 6.856], [6.202, 9.382, 6.983], [10.235, 8.1, 15.16], [4.406, 6.244, 7.325], [1.91, 1.123, 5.754], [3.037, 5.492, 7.715], [6.726, 3.792, 5.295], [10.164, 8.204, 6.743], [1.004, 6.256, 10.145], [8.395, 10.213, 10.629], [1.604, 9.743, 12.25], [8.509, 2.188, 11.838], [7.624, 4.59, 7.713], [2.426, 8.588, 10.195], [1.1, 8.838, 14.599], [5.748, 9.494, 14.597], [2.623, 0.73, 10.413], [8.337, 10.475, 7.973], [10.288, 6.881, 9.285], [7.386, 8.302, 9.022], [1.721, 3.857, 9.392], [7.229, 8.246, 11.771], [5.408, 3.419, 7.577], [9.9, 5.67, 8.279], [2.738, 8.629, 11.808], [6.134, 4.626, 11.705], [10.489, 1.35, 7.561], [3.357, 1.663, 6.281], [1.046, 4.69, 10.598], [8.288, 2.269, 6.642], [10.016, 4.213, 10.94], [5.929, 1.585, 14.721], [3.677, 0.556, 13.731], [8.092, 8.592, 10.48], [9.252, 4.658, 5.791], [2.946, 2.609, 7.562], [0.332, 9.541, 6.13], [4.281, 8.953, 12.075], [2.288, 4.052, 7.891], [7.985, 3.82, 6.323], [8.599, 2.178, 9.277], [9.026, 3.712, 12.13], [4.647, 9.438, 7.362], [2.764, 9.974, 9.397], [0.233, 6.815, 6.108], [1.908, 10.267, 8.08], [6.268, 4.406, 8.566], [8.918, 1.454, 7.88], [4.84, 5.424, 5.959], [2.428, 1.581, 14.057], [10.433, 8.205, 8.357], [2.004, 4.53, 11.868], [6.258, 4.076, 10.162], [7.622, 9.087, 7.637], [9.307, 7.49, 10.449], [4.16, 0.255, 6.509], [5.475, 5.844, 8.533], [8.978, 1.226, 10.624], [4.175, 7.852, 7.115], [10.364, 5.351, 6.747], [8.543, 8.26, 6.584], [1.026, 4.237, 6.89], [4.9, 0.356, 14.786], [5.106, 3.689, 12.619], [4.233, 2.712, 5.365], [3.149, 2.964, 14.564], [5.255, 3.833, 5.98], [0.717, 4.245, 16.246], [6.546, 0.752, 23.459], [6.694, 2.653, 19.349], [6.549, 4.252, 23.468], [1.295, 0.75, 23.459], [3.221, 9.602, 18.064], [2.59, 9.492, 23.09], [5.852, 9.02, 17.568], [6.781, 9.537, 19.303], [9.316, 2.5, 21.7], [7.886, 6.984, 17.017], [7.836, 4.296, 18.732], [0.789, 10.358, 17.798], [8.988, 7.752, 23.511], [6.594, 5.998, 21.507], [6.553, 6.04, 19.368], [5.521, 4.308, 19.93], [6.591, 9.502, 21.502], [1.407, 6.117, 19.334], [7.846, 7.703, 19.62], [0.005, 6.604, 14.576], [0.205, 7.92, 19.771], [6.595, 2.508, 21.505], [5.074, 4.369, 15.66], [1.994, 9.834, 16.241], [1.343, 5.996, 21.507], [2.593, 2.496, 23.093], [6.547, 7.753, 23.46], [9.607, 4.176, 17.574], [3.145, 8.042, 16.045], [7.842, 9.498, 23.085], [4.063, 9.494, 21.7], [-0.071, 0.75, 21.985], [7.843, 2.498, 23.089], [5.314, 7.722, 19.806], [7.843, 5.999, 23.092], [2.592, 5.994, 23.094], [-0.072, 7.749, 21.986], [3.736, 7.746, 23.517], [1.737, 9.59, 19.489], [3.741, 4.244, 23.519], [5.625, 2.298, 17.802], [5.177, 7.746, 21.989], [8.448, 9.604, 17.819], [4.065, 5.996, 21.706], [7.052, 8.549, 15.882], [1.295, 7.746, 23.462], [-0.068, 4.249, 21.99], [6.381, 7.014, 14.822], [4.086, 1.107, 18.15], [8.987, 0.746, 23.51], [9.314, 9.5, 21.694], [2.727, 2.654, 17.885], [3.735, 0.741, 23.512], [1.345, 2.506, 21.506], [4.022, 0.392, 16.196], [0.124, 0.636, 19.948], [5.377, 0.615, 19.783], [4.013, 7.599, 17.941], [5.182, 4.248, 21.993], [0.186, 8.168, 16.732], [1.312, 2.307, 19.307], [10.094, 2.295, 18.046], [4.068, 2.499, 21.706], [1.341, 9.497, 21.503], [8.991, 4.247, 23.513], [5.177, 0.746, 21.987], [8.538, 4.544, 15.942], [9.312, 7.764, 18.199], [1.298, 4.249, 23.467], [7.876, 0.954, 19.338], [9.315, 5.999, 21.703], [2.74, 5.789, 17.86], [10.115, 4.83, 14.849], [2.204, 7.264, 14.558], [10.222, 5.952, 18.217], [9.485, 0.572, 18.41], [8.813, 8.79, 14.95], [6.65, 5.479, 16.059], [2.555, 7.247, 12.713], [2.704, 0.883, 19.76], [2.674, 7.713, 19.513], [2.76, 5.556, 14.705], [2.834, 4.319, 16.299], [1.531, 0.972, 15.246], [0.661, 4.187, 19.738], [9.838, 3.748, 13.503], [7.655, 4.625, 12.282], [3.446, 5.219, 12.809], [5.062, 3.104, 14.371], [5.734, 7.926, 12.844], [5.49, 6.175, 17.684]]}, "run_times": ["melt and quench of 2 cells with the learned potential PET-MAD, 64 runs (164 atoms): 2,582 to 6,351 s each on 4 vCPUs (AMD EPYC, Intel Xeon).", "r²SCAN relaxation, 127 runs (164 atoms): 113 to 1,102 s each on 16 vCPUs (AMD EPYC, Intel Xeon).", "HSE06 single point, 4 runs (164 atoms): 692 to 893 s each on 16 vCPUs (AMD EPYC, Intel Xeon)."]}